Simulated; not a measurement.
{"formula": "PtRhF6", "space_group": "P-1", "property": "altermagnetism and spin splitting", "method": {"name": "r²SCAN", "program": "dft", "known_error": "Its classing of a given order agreed with a second analysis for all 137 antiferromagnets in our tests, so it is as sure as the calculated order and structure."}, "notes": ["These values belong to the calculated collinear order, which may well not be the real one, and another order would have others.", "In the calculated order, spins are opposed in half of the Pt–Pt pairs at 4.89 Å and in half at 4.96 Å. The real crystal's pattern can be another.", "The values leave out spin–orbit coupling.", "The remaining notes are on the crystal's structure and ground state.", "The magnetic orders were compared without spin–orbit coupling, which is strong on Pt, and can change which is lowest.", "r²SCAN can choose the wrong magnetic order, or give one to a crystal that really has none."], "caution": "The crystal's structure or ground state is in some doubt; see the notes after the results.", "values": {"is_altermagnet": false, "largest_spin_moment_within_a_sphere_μB": 0.52}, "structure": {"cell": {"a": 4.894, "b": 4.965, "c": 5.338, "alpha": 65.05, "beta": 89.81, "gamma": 60.94}, "sites": [["Pt", "1a", 0, 0, 0], ["Rh", "1f", 0.5, 0, 0.5], ["F", "2i", 0.0896, 0.165, 0.2525], ["F", "2i", 0.2473, 0.1705, 0.7502], ["F", "2i", 0.4338, 0.4654, 0.2641]], "relaxed_in": "r²SCAN", "starting_structure": "a calculated one from the Alexandria database"}, "ground_state": {"method": "r²SCAN", "program": "dft", "energy_above_hull_meV_per_atom": 36, "magnetic_order": "antiferromagnetic", "kind_of_order_is_decided_in_this_method": false}, "notes_on_the_results": {"notes": ["It isn't an altermagnet, since a translation takes one spin's atoms to the other's, which makes the two spins' bands the same at every k-point. None of the orders that were searched is one.", "The remaining notes are on the crystal's structure and ground state.", "The crystal's relaxation began in space group R-3 with 8 atoms in the primitive cell, and didn't keep that symmetry.", "The magnetic order is undecided, since the states that were compared may fill their orbitals differently.", "Against the structure on which the magnetic orders were first compared, the lowest one's relaxation strains the crystal by up to 3.7% and shifts atoms by up to 0.12 Å.", "Without a U, the gap in r²SCAN of a compound with moments on an open d shell can be several times too narrow."]}}